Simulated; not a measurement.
{"molecule": "Au(PMe3)", "what": "The cross section and rate for the ionisation of (trimethylphosphine)gold by electrons, with its polarisability, in the gas", "formula": "C3H9AuP", "ligands": {"PMe3": "trimethylphosphine"}, "about": "Each species is calculated as one molecule in vacuum, in its lowest form found. Molecules are chosen to fill series, and some have never been made.", "series": ["The ions of M(PMe3), in the gas", "The ions of AuL (L neutral), in the gas", "The ions of AuMeₙ(PMe3), in the gas"], "method": {"structure": "The lowest form found of the neutral, a doublet, from starts that the learned potential OrbMol-v2 proposed. It was relaxed in ωB97X-D3(BJ), in PySCF.", "cross_section": "The binary-encounter-Bethe (BEB) model of Kim and Rudd (Phys. Rev. A 50, 3954), a formula with no fitted constant, on the binding and kinetic energies of Hartree–Fock orbitals from PySCF 2.15.1. Those are in def2-TZVP. The level with the largest share (97%) of the orbital that ωB97X-D3(BJ)'s ion lacks is moved to ωB97M-V's vertical ionisation energy, as is any that lies above that, and the others keep Hartree–Fock's energies, which are often too deep. The rates depend strongly on those levels, so they're rougher than the peak. It's the total over all the ions that a collision gives, but leaves out excitation followed by autoionisation. Orbitals of like energies are listed together. Atoms beyond Ne have that basis uncontracted, and SBKJC core potentials, after Huo and Kim (Chem. Phys. Lett. 319, 576). Ionisation from those cores is left out.", "on_G₀W₀'s_levels": "The same sum, on ωB97X-D3(BJ)'s orbitals in that basis, with their binding energies from PySCF's G₀W₀ (density-fitted, by analytic continuation), and with no level moved. Each estimates a band of the photoelectron spectrum, without spin–orbit coupling, though beyond about 20 eV a real band often breaks up into satellites. Levels that DFT puts deeper than 40 eV only keep DFT's energies, and are marked so. A level's make-up is Löwdin's, in the free atoms' orbitals. Each spin has levels of its own, which only roughly stand for the ion's multiplets.", "dipole_and_polarisability": "ωB97M-V without its VV10 term, in PySCF, with all electrons in x2c-TZVPPall and diffuse functions. The polarisability is the electronic part alone, from the dipole in small static fields."}, "checks_against_measurements": ["On 1 measured peak cross section of a transition metal's compound, BEB on Hartree–Fock's levels is off by 0.30 Å² (2.0%), but that is too few to judge. BEB on G₀W₀'s levels is off by 9.7%.", "The rates, and the cross sections away from the peak, aren't checked.", "On 23 measured first photoelectron bands of transition metals' compounds (mostly closed shells), G₀W₀ is off by a mean of 0.25 eV (2.6%) and at most 0.7 eV, which passes the limit of 5% that was set beforehand. Their deeper levels aren't checked.", "On 16 measured polarisabilities (of hydrides, halides, three metallocenes and OsO4), ωB97M-V is off by a mean of 0.31 Å³ (3.6%), which passes the limit of 6% that was set beforehand, as do its trends. It had no case like this one, so this counts as unchecked."], "vertical_ionisation_energy_eV": {"ωB97M-V": 5.67, "PBE0-D3(BJ)": 5.76, "r²SCAN-D4": 5.91, "B2GP-PLYP-D3(BJ)": 5.77, "CCSD(T)": 5.83}, "Hartree–Fock_orbitals_[binding_eV,kinetic_eV,electrons]": [[5.5, 14.9, 1, "moved to the ionisation energy"], [9.4, 39.2, 1], [9.7, 40.3, 1], [11.7, 67.6, 6], [11.9, 64.2, 2], [13.1, 44.6, 1], [13.6, 31.1, 4], [13.9, 45.5, 1], [15.3, 27.6, 2], [15.8, 26.5, 4], [16.6, 24.2, 4], [17.2, 22.8, 2], [20.6, 22.7, 2], [26.3, 33.6, 4], [28.8, 24.6, 2], [74.3, 67.9, 6], [127.0, 52.3, 2], [306.1, 435.9, 6]], "BEB_cross_section_Å²": {"8 eV": 0.943, "10 eV": 1.64, "12 eV": 2.42, "15 eV": 4.18, "20 eV": 7.93, "30 eV": 13.4, "50 eV": 17.7, "70 eV": 18.4, "100 eV": 17.8, "200 eV": 14.0, "500 eV": 8.25, "1000 eV": 5.0}, "its_peak": {"eV": 70, "Å²": 18.4}, "BEB_rate_coefficient_for_Maxwellian_electrons_m³_per_s": {"kT = 2 eV": {"value": 2.2e-15, "with_the_methods'_highest_and_lowest_ionisation_energies": [1.9e-15, 2.2e-15]}, "kT = 3 eV": {"value": 8.8e-15, "with_the_methods'_highest_and_lowest_ionisation_energies": [8e-15, 8.8e-15]}, "kT = 5 eV": {"value": 3.6e-14, "with_the_methods'_highest_and_lowest_ionisation_energies": [3.4e-14, 3.6e-14]}, "kT = 10 eV": {"value": 1.5e-13, "with_the_methods'_highest_and_lowest_ionisation_energies": [1.4e-13, 1.5e-13]}}, "on_G₀W₀'s_levels": {"G₀W₀_levels_[binding_eV,kinetic_eV,electrons,make-up]": [[5.6, 19.4, 1, "59% Au 6s"], [8.7, 41.6, 1, "44% Au 5d, 31% Au 6s"], [9.0, 43.3, 1, "46% Au 5d, 28% Au 6s"], [9.8, 66.7, 6, "98% Au 5d"], [10.1, 64.5, 2, "93% Au 5d"], [11.8, 41.0, 1, "43% Au 5d, 29% P 3p"], [12.3, 40.9, 1, "43% Au 5d, 24% P 3p"], [12.6, 30.6, 4, "57% C 2p"], [14.4, 28.3, 2, "59% C 2p, 39% H 1s"], [14.8, 26.9, 4, "59% C 2p, 35% H 1s"], [15.5, 24.4, 4, "58% C 2p, 29% H 1s"], [15.9, 22.8, 2, "55% C 2p, 28% H 1s"], [18.5, 23.5, 2, "36% C 2p, 27% P 3s"], [23.1, 34.4, 4, "52% C 2s, 35% H 1s"], [25.0, 24.2, 2, "40% C 2s, 24% P 3s"], [66.0, 68.7, 6, "100% Au 5p", "DFT's"], [114.7, 53.8, 2, "99% Au 5s", "DFT's"], [280.1, 435.5, 6, "99% C 1s", "DFT's"]], "BEB_cross_section_Å²": {"8 eV": 0.829, "10 eV": 1.59, "12 eV": 2.98, "15 eV": 5.41, "20 eV": 10.1, "30 eV": 16.3, "50 eV": 20.8, "70 eV": 21.5, "100 eV": 20.6, "200 eV": 16.1, "500 eV": 9.35, "1000 eV": 5.65}, "its_peak": {"eV": 68, "Å²": 21.5}, "BEB_rate_coefficient_for_Maxwellian_electrons_m³_per_s": {"kT = 2 eV": 2.3e-15, "kT = 3 eV": 1e-14, "kT = 5 eV": 4.4e-14, "kT = 10 eV": 1.8e-13}, "agreement": "Its first level, at 5.65 eV, is within 1% of ωB97M-V's vertical ionisation energy without its spin–orbit shift. Its peak is 17% above that on Hartree–Fock's levels, and its rate at kT = 3 eV is 15% above theirs."}, "in_ωB97M-V": {"dipole_moment_D": 5.81, "mean_polarisability_Å³": 17.3}, "atoms_in_ωB97X-D3(BJ)_Å": "Au 0.000 0.000 0.000; C 2.826 1.515 1.418; P 1.358 1.845 0.399; C 0.548 3.222 1.266; C 2.048 2.634 -1.086; H 3.426 2.426 1.573; H 2.508 1.118 2.393; H 3.444 0.751 0.924; H -0.313 3.565 0.673; H 0.172 2.867 2.236; H 1.240 4.064 1.427; H 2.679 3.500 -0.830; H 1.224 2.963 -1.736; H 2.646 1.897 -1.642", "run_times": ["ωB97X-D3(BJ) relaxations of a neutral species, with its vibrations, and its single points in four functionals and with spin–orbit coupling, and its ions at that structure, its Hartree–Fock orbitals and its dipole in small fields, in PySCF (14 atoms): 678 s on 8 vCPUs (AMD EPYC).", "ωB97X-D3(BJ) single points of a neutral and its cation, with the neutral's Hartree–Fock orbitals and G0W0 levels, in PySCF (14 atoms): 121 s on 8 vCPUs (Intel Xeon)."]}